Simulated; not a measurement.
{"formula": "Pt2IrTe6", "space_group": "P-31m", "property": "Mössbauer parameters", "of": {"nucleus": "193Ir"}, "method": {"name": "r²SCAN+rVV10", "program": "dft", "known_error": "These runs use's own PAW data, which differ from the ground state's."}, "notes": ["Spin–orbit coupling is left out, which can move the gradients at and beside Pt, Ir and Te. In our tests it moved some heavy elements' by next to nothing, and Bi's in Bi₂Se₃ by over half."], "values": {"sites": {"Ir": {"isomer_shift_mm_per_s": -0.57, "quadrupole_splitting_mm_per_s": 1.49, "Vzz_1e21_V_per_m2": 9.68, "asymmetry": 0, "Vzz_axis": "along c"}}}, "structure": {"cell": {"a": 6.959, "c": 5.299}, "sites": [["Pt", "2c", "1/3", "2/3", 0], ["Ir", "1a", 0, 0, 0], ["Te", "6k", 0.3285, 0, 0.2544]], "relaxed_in": "r²SCAN+rVV10", "starting_structure": "a guess, made by putting other elements into another crystal's structure, and relaxing or resizing it with learned potentials"}, "ground_state": {"method": "r²SCAN+rVV10", "program": "dft", "energy_above_hull_meV_per_atom": 0, "magnetic_order": "none"}, "notes_on_the_results": {"notes": ["The parameters are for atoms at rest. Velocities are for the γ ray of 73 keV. The splitting has the sign of eQVzz, for the ground level's tabulated quadrupole moment Q of +751 mb (Stone, IAEA, INDC(NDS)-0833, 2021).", "By Löwdin's projections in the DFT code, Ir's d orbitals hold 8.14 electrons, and dxy + dx²−y² − (dxz + dyz)/2 − dz² is −0.02, with z along the axis of Vzz. These counts move charge from anions to cations, so they compare only between sites with like neighbours, and to about 0.03 electron. A positive imbalance makes Vzz more positive, but uneven p orbitals, which aren't counted, often outweigh it.", "The isomer shift is against Ir metal, from the density at the nucleus by a straight line that is fitted to the measured shifts of 7 sites. So few sites make the known error itself unsure, and five of them are complex ions, which we calculated in salts of our own choice."]}, "run_times": {"this_property": ["r²SCAN+rVV10 single point with electric field gradients (9 atoms, 2,304 k-points): 75 s on 4 vCPUs (Intel Xeon).", "r²SCAN+rVV10 single point with electric field gradients on a coarser k-mesh as a check (9 atoms, 972 k-points): 77 s on 4 vCPUs (Intel Xeon).", "r²SCAN+rVV10 single point (9 atoms, 490 k-points): 12 s on 16 vCPUs (AMD EPYC).", "Together these used 13 vCPU-minutes."]}}